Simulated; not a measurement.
{"formula": "ZnBeS2", "space_group": "R3m", "property": "dielectric response", "method": {"name": "r²SCAN perturbation theory, at 0 K", "program": "dft", "known_error": "In our tests against measurements, in r²SCAN, electronic permittivities of main-group and closed-shell compounds were typically 4% too high (65 crystals), and static ones under 20 were 4% off (85, mostly measured at room temperature)."}, "notes": ["The indices and the reflectance, at normal incidence, hold well below the gap and above the vibrations, and the polarisability is by Clausius and Mossotti's relation. A single permittivity is a mean over directions, and the single index and the reflectance follow from the mean electronic permittivity. The principal indices are listed lowest first, and the birefringence is their spread.", "Tensors have x along a and y in the plane of a and b, and a Born tensor is that of the atom at its site's listed position, with a row for each direction of the field. An element's sites are numbered in the structure's order.", "The listed frequencies are harmonic, at Γ and transverse, with each degenerate set given once. Stability away from Γ wasn't calculated.", "The static permittivity is for a cell that keeps its shape, so it leaves out any part from a piezoelectric strain.", "The remaining notes are on the crystal's structure and ground state.", "The gap in r²SCAN is typically 20 to 30% too narrow, by our tests."], "values": {"static_permittivity": 8.01, "electronic_permittivity": 5.19, "ionic_permittivity": 2.82, "refractive_index": 2.28, "principal_refractive_indices": [2.268, 2.268, 2.296], "birefringence": 0.028, "reflectance_below_the_gap": 0.152, "electronic_polarisability_Å3_per_formula_unit": 9.45, "static_permittivity_tensor": [[8.14, 0, 0], [0, 8.14, 0], [0, 0, 7.76]], "electronic_permittivity_tensor": [[5.14, 0, 0], [0, 5.14, 0], [0, 0, 5.27]], "born_charges_e": [{"site": "Zn", "mean": 1.87, "tensor": [[1.85, 0, 0], [0, 1.85, 0], [0, 0, 1.93]]}, {"site": "Be", "mean": 1.81}, {"site": "S1", "mean": -1.82, "tensor": [[-1.9, 0, 0], [0, -1.9, 0], [0, 0, -1.67]]}, {"site": "S2", "mean": -1.86, "tensor": [[-1.76, 0, 0], [0, -1.76, 0], [0, 0, -2.07]]}], "infrared_active_frequencies_cm-1": [115, 269, 317, 361, 443, 572], "permittivity_that_each_adds": [0.22, 0.45, 0.53, 0.01, 1.25, 0.37], "other_optical_frequencies_cm-1": [], "highest_polar_longitudinal_frequency_cm-1": 633}, "structure": {"cell": {"a": 3.629, "c": 17.867}, "sites": [["Zn", "3a", 0, 0, 0], ["Be", "3a", 0, 0, 0.4994], ["S", "3a", 0, 0, 0.1297], ["S", "3a", 0, 0, 0.6162]], "relaxed_in": "r²SCAN", "starting_structure": "a calculated one from the Materials Project"}, "ground_state": {"method": "r²SCAN", "program": "dft", "energy_above_hull_meV_per_atom": 51, "magnetic_order": "none"}, "notes_on_the_results": {"notes": ["Of the 2.82 that the ions add to the mean permittivity, 1.25 comes from the vibration at 443 cm⁻¹ (kinetic energy 80% Be and 20% S), 0.53 from that at 317 cm⁻¹ (73% S and 27% Zn) and 0.45 from that at 269 cm⁻¹ (52% Zn and 45% S). The lowest vibration that adds 0.1 or more is at 115 cm⁻¹ (60% S, 26% Zn and 14% Be), and adds 0.22. The polar vibrations' mean frequency, weighted by what each adds and taken over inverse squares, is 282 cm⁻¹.", "The lowest optical vibration's kinetic energy is 60% S, 26% Zn and 14% Be, and the highest one's 89% Be and 11% S."]}, "run_times": {"this_property": ["r²SCAN DFPT Γ-point phonons, permittivity and Born charges with their ground state (4 atoms, 196 k-points, further k-points of its own for the field's response): 4 s on one H100 GPU."]}}